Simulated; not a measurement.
{"formula": "CuSc5Te8", "space_group": "F-43m", "property": "refractive index and optical absorption", "method": {"name": "r²SCAN+rVV10 by independent particles, moved to HSE06's gap, without excitons, local fields, phonons or spin–orbit coupling", "program": "dft", "known_error": "In our tests on 54 crystals with direct gaps over 1.2 eV, it missed the refractive index measured below the gap by 3% on average, while Abbe numbers were about a quarter too high, and absorption near the edge was often only half the measured."}, "notes": ["If p, d or f levels of Te form a band edge, spin–orbit coupling mixes them, which can brighten a weak or forbidden transition, though not one that parity forbids.", "The onsets share the error of HSE06's gap. In our tests on 80 compounds of Cu or Ag, HSE06 missed the measured gap by 0.35 eV on average, and was usually too narrow.", "The remaining notes are on the crystal's structure and ground state.", "r²SCAN+rVV10 puts Cu's and Ag's filled d levels too high, so such a compound's gap is typically 0.6 to 1.1 eV too narrow, and can close.", "With spin–orbit coupling a gap in r²SCAN+rVV10 is usually too narrow, so it needn't be nearer the real one than the gap without."], "caution": "Some of these results are doubtful; see the notes after them.", "values": {"refractive_index_at_long_wavelengths": 3.06, "electronic_permittivity": 9.35, "refractive_index_at_589_nm": 4.17, "abbe_number": null, "onset_of_direct_absorption_at_1_per_μm_eV": 1.8, "onset_above_band_gap_eV": 0.6, "onset_of_direct_absorption_at_10_per_μm_eV": 2.21, "direct_absorption_at_589_nm_per_μm": 2.4, "efficiency_of_an_ideal_solar_cell_0.5_μm_thick_by_direct_absorption_percent": 20.6}, "structure": {"cell": {"a": 11.921}, "sites": [["Cu", "4a", 0, 0, 0], ["Sc", "4c", 0.25, 0.25, 0.25], ["Sc", "16e", 0.6316, 0.6316, 0.6316], ["Te", "16e", 0.3836, 0.3836, 0.3836], ["Te", "16e", 0.8739, 0.8739, 0.8739]], "relaxed_in": "r²SCAN+rVV10", "starting_structure": "a calculated one from the Alexandria database"}, "ground_state": {"method": "r²SCAN+rVV10", "program": "dft", "energy_above_hull_meV_per_atom": 70, "magnetic_order": "none"}, "notes_on_the_results": {"notes": ["Every transition is moved up by 0.50 eV, which makes the least direct gap 1.20 eV, as in HSE06. That is also its band gap.", "The transition across r²SCAN+rVV10's least direct gap, at Γ, is weak: its Kane energy 2|p|²/m is 0.09 eV, as a mean over polarisations. That is summed over the 3 transitions within about 0.03 eV of the lowest. The first transition at that point whose mean Kane energy is 1 eV or more lies 1.04 eV higher.", "Direct absorption that is under 1 per μm, but can still matter in a thick piece, begins at the least direct gap of 1.20 eV.", "Up to 8 eV, the mean ε₂, smoothed by 0.1 eV, has peaks of 16 at 2.5 eV and 11 at 4.5 eV.", "Light of 589 nm lies above the direct gap, so the index there is the real part of a complex one, which we haven't tested and which can change fast with the wavelength. The index doesn't rise from 656 nm to 486, where it is 3.72 and 3.68, so it has no Abbe number.", "Sunlight (AM1.5G) offers 40.0 mA/cm² above the band gap of 1.20 eV, of which a film 500 nm thick on a mirror, with no reflection at its front, absorbs 25.0. With only the radiative loss of a perfect absorber with that gap, a film's efficiency would be 20.6%.", "Spin–orbit coupling, which is left out, narrows the least direct gap by 0.24 eV, and may move the onsets by as much. The absorption at 589 nm could then be much stronger."]}, "run_times": {"this_property": ["HSE06 single point (14 atoms, 4×4×4 k-mesh): 38 s on 16 vCPUs (AMD EPYC).", "r²SCAN+rVV10 single point with independent-particle optics (14 atoms, 5×5×5 k-mesh, 201 bands, k·p interpolation between the k-points): 74 s on 4 vCPUs (AMD EPYC).", "r²SCAN+rVV10 single point with independent-particle optics (14 atoms, 5×5×5 k-mesh, 1 k-point for the optics, 48 empty bands): 43 s on 4 vCPUs (AMD EPYC).", "Together these used 18 vCPU-minutes."]}}